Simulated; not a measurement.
{"formula": "Cu2CdGeTe2S2", "space_group": "C2", "property": "electronic permittivity and Born charges", "method": {"name": "HSE06 perturbation theory, with the ions held, on the structure from r²SCAN", "program": "dft", "known_error": "In our tests of HSE06 on 19 crystals without moments, the electronic permittivity was typically 2% from the measured one, and at worst 35% too low."}, "notes": ["The structure's stability wasn't tested in HSE06.", "The values leave out spin–orbit coupling.", "The remaining notes are on the crystal's structure and ground state.", "r²SCAN puts Cu's and Ag's filled d levels too high, so such a compound's gap is typically 0.6 to 1.1 eV too narrow, and can close."], "caution": "Some of these results are doubtful; see the notes after them.", "values": {"electronic_permittivity": null, "refractive_index": null, "principal_refractive_indices": null, "birefringence": null, "reflectance_below_the_gap": null, "electronic_polarisability_Å3_per_formula_unit": null, "electronic_permittivity_tensor": null, "born_charges_e": null}, "structure": {"cell": {"a": 12.505, "b": 5.831, "c": 5.839, "beta": 116.08}, "sites": [["Cu", "4c", 0.2502, 0, 0.3031], ["Cd", "2a", 0, 0.479, 0], ["Ge", "2b", 0, 0.0397, 0.5], ["Te", "4c", 0.142, 0.7794, 0.8721], ["S", "4c", 0.1306, 0.2427, 0.3984]], "relaxed_in": "r²SCAN", "starting_structure": "a calculated one from the Open Quantum Materials Database"}, "ground_state": {"method": "r²SCAN", "program": "dft", "energy_above_hull_meV_per_atom": 41, "magnetic_order": "none"}, "notes_on_the_results": {"notes": ["The numbers that follow are only as calculated, and are too unsure to count as results. The response to a field didn't converge with the k-points of our usual mesh, and no finer one was run.", "Electronic permittivity ε∞, with the ions held: 8.34 along b, and from 7.86 to 9.09 in the plane of a and c, with a mean of 8.43. Well below the gap and above the vibrations, the mean gives a refractive index of 2.904, and the birefringence is 0.211.", "Born charges in e, as means over directions: Cu +0.85, Cd +2.43 (principal values +2.03, +2.58 and +2.68), Ge +2.66 (principal values +2.48, +2.55 and +2.94), Te −1.26 (principal values −1.90, −1.27 and −0.61), S −2.14 (principal values −2.91, −2.11 and −1.40).", "Where the gap without exact exchange is narrow or closed, as it is here, HSE06's electronic permittivity can be far off."]}, "run_times": {"this_property": ["HSE06 single point (8 atoms, 48 k-points): 25 s on 16 vCPUs (AMD EPYC).", "HSE06 DFPT permittivity and Born charges with their ground state (8 atoms, 48 k-points): 14 min on 16 vCPUs (AMD EPYC).", "Together these used 3.8 vCPU-hours."]}}